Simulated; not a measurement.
{"formula": "HfCr2", "space_group": "Fd-3m", "property": "magnetic moments under pressure", "method": {"name": "r²SCAN, from cells of slightly less and more volume with the shape and atoms relaxed, at 0 K", "program": "dft", "known_error": "In our tests of r²SCAN on three strongly magnetic metals, the net moment's fall with pressure was within 12% of the measured one in two of them, but three times too small in YFe₂, and in 29 crystals whose d ln m/d ln V was 1 or more, another meta-GGA found no magnetic order in half, and typically differed by a factor of two in the rest."}, "notes": ["r²SCAN can give V, Cr or Mn moments that are too large, or that the real metal lacks, and may then make it far too soft. In one test, on ten metals in which a third or more of the atoms were of those elements and had at least 1 μB, three bulk moduli were 24 to 43% below the measured ones, and the rest within 18%.", "The values leave out spin–orbit coupling.", "The remaining notes are on the crystal's structure and ground state.", "r²SCAN puts the magnetic metals Cr, Fe and Co too low in energy beside many of their compounds, so one that has been made can seem unstable, most of all where that element is among its competing phases.", "r²SCAN can give a metal moments that are too large, or that the real one lacks, and can choose the wrong order."], "caution": "The crystal's structure or ground state is in some doubt; see the notes after the results.", "values": {"log_moment_slope_with_log_volume": 4.46, "hydrostatic_bulk_modulus_GPa": 61.7}, "structure": {"origin_choice": 2, "cell": {"a": 7.223}, "sites": [["Hf", "8a", 0.125, 0.125, 0.125], ["Cr", "16d", 0.5, 0.5, 0.5]], "relaxed_in": "r²SCAN", "starting_structure": "a calculated one from the Materials Project"}, "ground_state": {"method": "r²SCAN", "program": "dft", "energy_above_hull_meV_per_atom": 85, "magnetic_order": "antiferromagnetic"}, "notes_on_the_results": {"notes": ["With 2% less and more volume (steps of 0.02 in ln V), and the shape and atoms relaxed, in the same magnetic order, the pressure changes by +1.21 and −1.26 GPa, which is a bulk modulus of 61.7 GPa.", "The integral of the spin density's size, which is 1.67 μB per atom, changes by −9.68% when squeezed and by +8.17% when stretched, so d ln m/d ln V is 4.46.", "The remaining notes are on the crystal's structure and ground state.", "In its magnetic order, a distortion strains the crystal by up to 2.7% and shifts atoms by up to 0.03 Å, which is averaged out in the structure that is given."]}, "run_times": {"this_property": ["r²SCAN relaxation in a fixed cell, 7 runs (12 atoms, 490 k-points, spin-polarised): from 36 s (1 step) to 73 s (3 steps) on 16 vCPUs, summing to 5.7 min."]}}